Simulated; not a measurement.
{"formula": "ZrAgZnIn", "space_group": "Pmmm", "property": "optical response and colour of a metal", "method": {"name": "r²SCAN", "program": "dft", "known_error": "In our tests on 21 metals, its reflectance near 633 nm missed the measured one by 4 percentage points in the median, but by 19 to 28 in copper, TiN and AuAl₂, and in an earlier test by 38 in VN."}, "notes": ["The spectrum is that of independent particles, without local fields or spin–orbit coupling. The free electrons' damping isn't calculated, but taken as 0.1 eV. The transitions between bands are smeared by 0.1 eV, and their lifetimes, which would smooth peaks and dips, are left out.", "A reflectance is a flat surface's at normal incidence, and the colour is that of its mirror reflection in daylight. They and ε are means over polarisations. The film is free-standing and has that mean ε, and the sunlight is AM1.5G. The sphere is far smaller than the wavelength, and a value for a range is a mean over photon energy.", "r²SCAN puts the filled d bands of Ag too high, so any transitions from them begin too low, in a true metal by some tenths of an eV.", "The lowest plasmon is taken as the first energy at which ε₁ rises through zero with an ε₂ under 2, or under 5 if that zero is sharp. The strongest peak of energy loss can lie far higher. Over 8 eV ε₁ often grazes zero, so the plasmon can be many eV wide, and another zero could have counted. Its energy hasn't been tested against measurement."], "structure": {"cell": {"a": 4.111, "b": 4.277, "c": 4.343}, "sites": [["Zr", "1a", 0, 0, 0], ["Ag", "1g", 0, 0.5, 0.5], ["Zn", "1f", 0.5, 0.5, 0], ["In", "1d", 0.5, 0, 0.5]], "relaxed_in": "r²SCAN", "starting_structure": "a calculated one from the Alexandria database"}, "values": {"unscreened_plasma_energy_of_free_electrons_eV": 4.7, "least_unscreened_plasma_energy_over_polarisations_eV": 4.39, "polarisation_of_plasmon_and_onset": "none, as they are those of the mean ε", "lowest_plasmon_eV": 12.89, "interband_onset_eV": null, "reflectance_percent": {"450 nm": 45, "550 nm": 43, "633 nm": 41, "650 nm": 41}, "permittivity_at_633_nm": {"ε1": 2.9, "ε2": 11}, "interband_ε2": {"0.5 eV": 42, "0.75 eV": 31, "1 eV": 24, "1.25 eV": 17, "1.5 eV": 14, "2 eV": 11, "3 eV": 12, "5 eV": 11}, "colour_CIELAB": {"L*": 71, "a*": -1, "b*": -2, "C*": 3}, "sunlight_absorbed_by_an_opaque_piece_percent": 47, "daylight_through_a_10_nm_film_percent": 34, "width_of_hyperbolic_range_eV": 0.0, "absorption_of_a_small_sphere_in_water_um2_per_um3": {"400 to 700 nm": 16, "700 to 1350 nm": 8.6}, "mean_interband_ε2_from_800_to_2500_nm": 24}, "ground_state": {"method": "r²SCAN", "program": "dft", "energy_above_hull_meV_per_atom": 90, "magnetic_order": "none"}, "notes_on_the_results": {"notes": ["The free electrons' plasma energy is 4.70 eV (4.9 along a, 4.8 along b and 4.4 along c). The mean ε₁ first rises through zero at 1.77 eV, but with an ε₂ of 11 that is too damped to count as a plasmon. The lowest zero that is sharp, or has little loss, is the plasmon at 12.89 eV.", "Up to 8 eV, the mean ε₂ of the transitions between bands has local peaks of 14 at 2.7 eV and 14 at 4.4 eV. It is already over 1 at 0.3 eV, the lowest energy that is looked at, so no onset is given. A clear window, in which it stays under 1 just above the plasmon, is looked for only where the plasmon lies under 5 eV.", "At 633 nm, by axis, ε is −1.6 + 13i along a, 4.5 + 10i along b and 5.8 + 10i along c. Depending on the polarisation, it reflects 49% along a, 37% along b and 36% along c, a contrast of 13 points.", "The absorption of a small sphere of it in water has no strong, clear peak between 0.5 and 5 eV, but rises to 47 μm² per μm³ by 5 eV. The sphere's plasmon needs ε₁ near −3.5 and a small ε₂.", "From 1.65 eV to 2.40 eV, ε₁ is negative for one polarisation and positive for another, and that is the widest of several such stretches. But to count as hyperbolic it has to be larger in size than ε₂ in both, and no such range is 0.05 eV wide. Within that stretch it comes nearest at 1.80 eV, where ε is −3.4 + 14i along a, 2.1 + 9.7i along b and 2.7 + 10i along c."]}, "run_times": {"this_property": ["r²SCAN single point with independent-particle optics (4 atoms, 784 k-points, 392-point k-mesh for the optics, 58 bands, k·p interpolation between the k-points): 31 s on 4 vCPUs (Intel Xeon)."]}}